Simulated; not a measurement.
{"formula": "Nb5Ge3", "space_group": "I4/mcm", "property": "electric field gradients and quadrupole couplings", "method": {"name": "r²SCAN", "program": "dft", "known_error": "In our tests on 74 crystals, 83 quadrupole couplings of various elements lay typically 10% from the measured ones, and within 25% four times in five, though small ones can be far off."}, "notes": ["The gradients are for atoms at rest. Vzz is the tensor's principal value of largest size. A coupling is the size of eQVzz/h, for the isotope's tabulated quadrupole moment Q (Stone, IAEA, INDC(NDS)-0833, 2021). A site's number counts its element's sites in the structure's order."], "caution": "Some of these results are doubtful; see the notes after them.", "values": {"sites": {"Nb1": {"Vzz_1e21_V_per_m2": 4.64, "asymmetry": 0.0, "Vzz_axis": "along c", "isotope": "93Nb", "quadrupole_coupling_size_MHz": 35.9, "highest_NQR_line_MHz": 5.98}, "Nb2": {"Vzz_1e21_V_per_m2": 3.45, "asymmetry": 0.72, "Vzz_axis": "at right angles to c", "isotope": "93Nb", "quadrupole_coupling_size_MHz": 26.7, "highest_NQR_line_MHz": 4.25}, "Ge1": {"Vzz_1e21_V_per_m2": 4.23, "asymmetry": 0.0, "isotope": "73Ge", "quadrupole_coupling_size_MHz": 20.0, "highest_NQR_line_MHz": 3.34}, "Ge2": {"Vzz_1e21_V_per_m2": 8.04, "asymmetry": 0.48, "isotope": "73Ge", "quadrupole_coupling_size_MHz": 38.1, "highest_NQR_line_MHz": 6.23}}}, "structure": {"cell": {"a": 6.685, "c": 12.03}, "sites": [["Nb", "4c", 0, 0, 0], ["Nb", "16l", 0.1633, 0.6633, 0.1521], ["Ge", "4a", 0, 0, 0.25], ["Ge", "8h", 0.3656, 0.8656, 0]], "relaxed_in": "r²SCAN", "starting_structure": "a calculated one from the Materials Project"}, "ground_state": {"method": "r²SCAN", "program": "dft", "energy_above_hull_meV_per_atom": 0, "magnetic_order": "none"}, "notes_on_the_results": {"notes": ["By Löwdin's projections, Nb1's d orbitals hold 4.39 electrons, and dxy + dx²−y² − (dxz + dyz)/2 − dz² is +0.10, with z along the axis of Vzz; Nb2's d orbitals hold 4.33 electrons, and dxy + dx²−y² − (dxz + dyz)/2 − dz² is +0.09, with z along the axis of Vzz. These counts move charge from anions to cations, so they compare only between sites with like neighbours, and to about 0.03 electron. A positive imbalance makes Vzz more positive, but uneven p orbitals, which aren't counted, often outweigh it.", "At Ge1 and Ge2, a coarser mesh of k-points may change the gradient by up to a quarter, or by 0.04 × 10²¹ V/m² where it is small."]}, "run_times": {"this_property": ["r²SCAN single point with electric field gradients (16 atoms, 800 k-points): 13 s on 16 vCPUs (AMD EPYC).", "r²SCAN single point with electric field gradients (16 atoms, 392 k-points): 29 s on 4 vCPUs (Intel Xeon).", "r²SCAN single point (16 atoms, 392 k-points): 31 s on 4 vCPUs (AMD EPYC).", "Together these used 7.5 vCPU-minutes."]}}